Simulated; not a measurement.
{"formula": "IrSbAs", "space_group": "P2_1/c", "property": "spin–orbit splittings at the band edges", "method": {"name": "r²SCAN with spin–orbit coupling", "program": "dft", "known_error": "In our tests on 11 semiconductors with no atom heavier than tellurium, r²SCAN's split-off energies were typically 5% under the measured ones (in Carrier and Wei, arXiv:cond-mat/0403409), while its gaps are usually too narrow, and its spin splittings have had only one test against measurement (Sakano et al., arXiv:1205.3005)."}, "notes": ["The bands, and so the gap, were made self-consistent with spin–orbit coupling, with no atom moved.", "The crystal has an inversion, which with time reversal keeps every level twofold, so no band's spins are split.", "Coordinates of k are in the reciprocal axes of the conventional cell.", "The remaining notes are on the crystal's structure and ground state.", "The crystal lies 108 meV per atom above another structure of this formula, one from Alexandria in space group P2_1/c too but with its atoms arranged differently."], "caution": "The crystal's structure or ground state is in some doubt; see the notes after the results.", "structure": {"cell": {"a": 6.354, "b": 6.354, "c": 6.503, "beta": 113.93}, "sites": [["Ir", "4e", 0.2419, 0.0086, 0.2144], ["Sb", "4e", 0.1644, 0.6302, 0.3161], ["As", "4e", 0.3501, 0.1319, 0.6175]], "relaxed_in": "r²SCAN", "starting_structure": "a calculated one from the Materials Project"}, "values": {"r²SCAN_gap_without_the_coupling_eV": 0.25, "r²SCAN_gap_with_the_coupling_eV": 0.25, "valence_top_at": "zone-boundary point k = (0.5, 0, 0)", "conduction_bottom_at": "near k = (0.03, 0, 0.11)", "valence_spin_splitting_meV": 0, "valence_spin_splitting_coefficient_α_eV_Å": 0, "conduction_spin_splitting_meV": 0, "conduction_spin_splitting_coefficient_α_eV_Å": 0}, "measured": ["Measured on IrAsSb (phase not stated): band gap 0.4 eV (ceramic, approximate thermal gap, sintered sample, data up to 800 K, resistivity versus temperature).", "Measured on IrAsSb (phase not stated): band gap 0.4 eV (ceramic, thermal gap, approximate, from data up to 800 K, resistivity vs temperature)."], "ground_state": {"method": "r²SCAN", "program": "dft", "energy_above_hull_meV_per_atom": 108, "magnetic_order": "none"}, "notes_on_the_results": {"notes": ["Without the coupling, neither edge is a threefold level that lies clear of the other bands, so no split-off energy is given.", "The remaining notes are on the crystal's structure and ground state.", "In r²SCAN, a gap as narrow as this crystal's is often half the real one, or less."]}, "run_times": {"this_property": ["r²SCAN+SOC single point with band energies (12 atoms, 72 k-points, with a search for the band edges over many further k-points): 50 s on 16 vCPUs (Intel Xeon)."]}}